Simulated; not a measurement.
{"formula": "AgNiSe2", "space_group": "P6_3/mmc", "property": "band gap", "method": {"name": "HSE06, without phonons or spin–orbit coupling", "program": "dft", "known_error": "In our tests HSE06 left no gap in two magnets that are measured to have one of about 1 eV or more."}, "notes": ["The calculation keeps the crystal's symmetry, so it could miss a gap that needs orbitals or charges to order, or atoms to pair.", "The remaining notes are on the crystal's structure and ground state.", "Without a U, r²SCAN can turn an insulating sulfide or selenide with moments into a metal, as r²SCAN did GaV₄S₈ in our tests, though most such metals had no gap in HSE06 either.", "r²SCAN can give a metal moments that are too large, or that the real one lacks, and can choose the wrong order."], "caution": "The crystal's structure or ground state is in some doubt; see the notes after the results.", "structure": {"cell": {"a": 3.561, "c": 15.085}, "sites": [["Ag", "2c", "1/3", "2/3", 0.25], ["Ni", "2a", 0, 0, 0], ["Se", "4f", "1/3", "2/3", 0.085]], "relaxed_in": "r²SCAN", "starting_structure": "a calculated one from the Alexandria database"}, "values": {"band_gap_eV": 0.0, "sizes_of_the_largest_moments_within_atomic_spheres_μB": {"Ni": 1.15}}, "ground_state": {"method": "r²SCAN", "program": "dft", "energy_above_hull_meV_per_atom": 59, "band_gap_eV": 0.0, "magnetic_order": "antiferromagnetic"}, "notes_on_the_results": {"notes": ["The remaining notes are on the crystal's structure and ground state.", "The Ni ions lie on a symmetry axis and, by a rough count from the net moment, may have their d level partly filled, and no run started from a Jahn–Teller distortion that alternates from ion to ion. So r²SCAN could have missed a gap that needs such a distortion, or an order of the orbitals or charges."]}, "run_times": {"this_property": ["HSE06 single point with band energies, 2 runs (8 atoms, 128 k-points, bands at 5 k-points, spin-polarised): 85 s to 2.0 min each on 16 vCPUs (Intel Xeon).", "PBEsol+U single point, 6 runs (8 atoms, 16 k-points, spin-polarised): 6 to 11 s each on 4 vCPUs (Intel Xeon), summing to 52 s.", "PBEsol+U search for the lowest filling of the orbitals (8 atoms, 16 k-points, spin-polarised, light settings): 11 s on 4 vCPUs (Intel Xeon).", "Together these used 58 vCPU-minutes."]}}